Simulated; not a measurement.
{"formula": "RhPt3In2", "space_group": "Pmc2_1", "property": "optical response and colour of a metal", "method": {"name": "r²SCAN", "program": "dft", "known_error": "In our tests on 21 metals, its reflectance near 633 nm missed the measured one by 4 percentage points in the median, but by 19 to 28 in copper, TiN and AuAl₂, and in an earlier test by 38 in VN."}, "notes": ["The spectrum is that of independent particles, without local fields or spin–orbit coupling. The free electrons' damping isn't calculated, but taken as 0.1 eV. The transitions between bands are smeared by 0.1 eV, and their lifetimes, which would smooth peaks and dips, are left out.", "A reflectance is a flat surface's at normal incidence, and the colour is that of its mirror reflection in daylight. They and ε are means over polarisations. The film is free-standing and has that mean ε, and the sunlight is AM1.5G. The sphere is far smaller than the wavelength, and a value for a range is a mean over photon energy.", "The lowest plasmon is taken as the first energy at which ε₁ rises through zero with an ε₂ under 2, or under 5 if that zero is sharp."], "structure": {"cell": {"a": 4.091, "b": 8.392, "c": 5.747}, "sites": [["Rh", "2a", 0, 0.0163, 0], ["Pt", "2a", 0, 0.3256, 0.452], ["Pt", "2b", 0.5, 0.1704, 0.7253], ["Pt", "2b", 0.5, 0.488, 0.1838], ["In", "2a", 0, 0.3426, 0.9346], ["In", "2b", 0.5, 0.1507, 0.247]], "relaxed_in": "r²SCAN", "starting_structure": "a calculated one from the Alexandria database"}, "values": {"unscreened_plasma_energy_of_free_electrons_eV": 3.13, "least_unscreened_plasma_energy_over_polarisations_eV": 2.48, "polarisation_of_plasmon_and_onset": "along b", "lowest_plasmon_eV": null, "interband_onset_eV": null, "reflectance_percent": {"450 nm": 55, "550 nm": 59, "633 nm": 62, "650 nm": 62}, "permittivity_at_633_nm": {"ε1": -5.8, "ε2": 23}, "interband_ε2": {"0.5 eV": 77, "0.75 eV": 58, "1 eV": 52, "1.25 eV": 45, "1.5 eV": 34, "2 eV": 23, "3 eV": 12, "5 eV": 7.2}, "plasmonic_quality_−ε1/ε2_at_633_nm": 0.25, "colour_CIELAB": {"L*": 82, "a*": 1, "b*": 5, "C*": 5}, "sunlight_absorbed_by_an_opaque_piece_percent": 37, "daylight_through_a_10_nm_film_percent": 22, "width_of_hyperbolic_range_eV": 0.0, "absorption_of_a_small_sphere_in_water_um2_per_um3": {"400 to 700 nm": 17, "700 to 1350 nm": 3.7}, "mean_interband_ε2_from_800_to_2500_nm": 52}, "ground_state": {"method": "r²SCAN", "program": "dft", "energy_above_hull_meV_per_atom": 66, "magnetic_order": "none"}, "notes_on_the_results": {"notes": ["The free electrons' plasma energy is 3.13 eV (2.7 along a, 4.0 along b and 2.5 along c). The plasmon is given for light polarised along b, where the crystal conducts best. That polarisation's ε₁ first rises through zero at 4.50 eV, but with an ε₂ of 7.0 that is too damped to count as a plasmon. That polarisation has no plasmon up to 24 eV.", "For light polarised along b, the ε₂ of the transitions between bands is already over 1 at 0.3 eV, the lowest energy that is looked at, so no onset is given.", "At 633 nm, depending on the polarisation, it reflects 61% along a, 67% along b and 58% along c, a contrast of 9 points.", "The absorption of a small sphere of it in water has no strong, clear peak between 0.5 and 5 eV, but rises to 57 μm² per μm³ by 5 eV. The sphere's plasmon needs ε₁ near −3.5 and a small ε₂.", "From 0.3 eV, the lowest energy that is looked at, to 1.58 eV, ε₁ is negative for one polarisation and positive for another, and that is the widest of several such stretches. But to count as hyperbolic it has to be larger in size than ε₂ in both, and no such range is 0.05 eV wide. Within that stretch it comes nearest at 0.41 eV, where ε is −3.7 + 85i along a, −65 + 137i along b and 34 + 71i along c."]}, "run_times": {"this_property": ["r²SCAN single point with independent-particle optics (12 atoms, 320 k-points, 160-point k-mesh for the optics, 199 bands, k·p interpolation between the k-points): 5.7 min on 4 vCPUs (Intel Xeon)."]}}